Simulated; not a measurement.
{"formula": "AgZn", "space_group": "Cmmm", "property": "relaxed structure and formation energy", "method": {"name": "r²SCAN", "program": "dft", "known_error": "On alloys and other crystals with few anions or none in our tests, it missed measured formation enthalpies by 0.05 eV per atom and volumes by 1.5% on average. Its competing phases and elements may have used any of our builds. Put on one zero, their energies agreed within 0.13 meV per atom in nine of ten, but about one magnetic run in fifty ended in another state."}, "notes": ["A learned potential took the relaxation's first steps, and DFT finished it. No distortion of lower symmetry was looked for, except any that an order of spins or orbitals brings, so the crystal may be unstable against one.", "The hull is built from a list of measured and predicted phases of these elements, in the same method. Most of those were relaxed by a learned potential and then loosely by DFT, which in a few left the potential's cell as it was.", "In our tests the cohesive energies of 22 transition metals missed by 0.4 eV per atom on average, and a compound carries its elements' errors in proportion.", "The states at the Fermi level are averaged over about 0.1 eV.", "The formation energy is relative to fcc Ag and hcp Zn."], "caution": "Some of these results are doubtful; see the notes after them.", "structure": {"cell": {"a": 6.077, "b": 6.902, "c": 2.959}, "sites": [["Ag", "4i", 0, 0.2219, 0], ["Zn", "4h", 0.2806, 0, 0.5]], "relaxed_in": "r²SCAN", "before_relaxation": {"source": "a calculated one from the Alexandria database", "space_group": "Cmmm", "cell": {"a": 6.248, "b": 7.048, "c": 2.936}, "sites": [["Ag", "4i", 0, 0.2175, 0], ["Zn", "4h", 0.2861, 0, 0.5]]}}, "values": {"formation_energy_eV_per_atom": -0.034, "energy_above_hull_meV_per_atom": 15, "cohesive_energy_eV_per_atom": 2.2, "band_gap_eV": 0.0, "states_at_fermi_level_per_eV_per_atom": 0.25, "unenhanced_sommerfeld_coefficient_mJ_per_K2_per_mol_of_atoms": 0.59, "density_g_per_cm3": 9.27, "volume_Å3_per_atom": 15.51, "magnetic_order": "none", "dimensions_of_bonding": 3, "is_polar": false, "nearest_neighbours_Å": {"Zn–Zn": 2.67, "Ag–Zn": 2.73}, "neighbours": {"Ag": "8 Zn (4 at 2.73 and 4 at 2.77 Å) and 5 Ag (2 at 2.96 and 3 at 3.06 Å)", "Zn": "3 Zn (1 at 2.67 and 2 at 2.96 Å) and 8 Ag (4 at 2.73 and 4 at 2.77 Å)"}, "lowest_mixture_of_other_formulas": [{"formula": "Ag6Zn7", "space_group": "R-3m", "share_of_atoms": 0.812, "formation_energy_eV_per_atom": -0.052, "structure_is_from": "Alexandria"}, {"formula": "Ag2Zn", "space_group": "P-62m", "share_of_atoms": 0.188, "formation_energy_eV_per_atom": -0.038, "structure_is_from": "Alexandria"}], "energy_above_that_mixture_meV_per_atom": 15}, "measured": ["Measured on ZnAg (phase not stated): band gap 0 eV (metallic, no gap).", "Measured on AgZn (β-brass (B2), Pm-3m): formation enthalpy -6.27 kJ/mol (298 K).", "Measured on AgZn (Pm-3m): formation enthalpy -13 kJ/mol.", "Measured on ZnAg (Pm-3m): volume 15.72 Å³/atom (diffraction)."], "notes_on_the_results": {"notes": ["Another structure of this formula, one from the Materials Project in space group Pm, lies 6 meV per atom below the crystal. That structure has a formation energy of −0.039 eV per atom and 15.6 Å³ per atom, and is listed with 18 atoms in its primitive cell. On its own mesh of k-points, that structure's gap is zero in r²SCAN.", "Another structure of this formula, a measured one (COD 9008800) in space group Pm-3m, lies 2 meV per atom above the crystal, which counts as a tie, and has nearly the same volume.", "No lower state came from starting with parallel spins."]}, "run_times": {"relaxation_and_ground_state": ["The learned potential PET-MAD, first guess at the structure, which DFT may not use (4 atoms): 12 s on 4 vCPUs (AMD EPYC).", "r²SCAN single point, 4 runs (4 atoms): from 5 s (504 k-points, light settings) to 9 s (504 k-points, spin-polarised, light settings) on 4 vCPUs, summing to 27 s.", "r²SCAN relaxation (4 atoms, 576 k-points, 9 steps): 15 s on 4 vCPUs (AMD EPYC).", "r²SCAN relaxation (4 atoms, 3,388 k-points, 7 steps): 19 s on 16 vCPUs (AMD EPYC).", "r²SCAN single point with band energies (4 atoms, 686 k-points, bands at 526 k-points): 22 s on 4 vCPUs (AMD EPYC).", "Together these used 10 vCPU-minutes."]}}